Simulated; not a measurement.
{"formula": "Fe2MnSn", "space_group": "I4mm", "property": "altermagnetism and spin splitting", "method": {"name": "r²SCAN", "program": "dft", "known_error": "Its classing of a given order agreed with a second analysis for all 137 antiferromagnets in our tests, so it is as sure as the calculated order and structure."}, "notes": ["These values belong to the calculated collinear order, which may well not be the real one, and another order would have others.", "The values leave out spin–orbit coupling.", "The remaining notes are on the crystal's structure and ground state.", "r²SCAN puts the magnetic metals Cr, Fe and Co too low in energy beside many of their compounds, so one that has been made can seem unstable, most of all where that element is among its competing phases. r²SCAN puts grey tin, the reference for Sn, about 0.1 eV per atom too far below white tin, the metal (against the real difference in Mehl et al., arXiv:2010.07168). So a metal's formation energy can be about 0.1 eV too high for each Sn atom, as our fit to measured intermetallics also finds, with a wide scatter. That changes its energy above the hull only where elemental Sn is a competing phase.", "r²SCAN can give a metal moments that are too large, or that the real one lacks, and can choose the wrong order."], "values": {"is_altermagnet": false, "largest_spin_moment_within_a_sphere_μB": 3.73}, "structure": {"cell": {"a": 3.893, "c": 7.733}, "sites": [["Fe", "4b", 0, 0.5, 0], ["Mn", "2a", 0, 0, 0.2447], ["Sn", "2a", 0, 0, 0.7509]], "relaxed_in": "r²SCAN", "starting_structure": "a calculated one from the Alexandria database"}, "ground_state": {"method": "r²SCAN", "program": "dft", "energy_above_hull_meV_per_atom": 132, "magnetic_order": "antiferromagnetic"}, "notes_on_the_results": {"notes": ["In the calculated order, spins are parallel out to 2.75 Å, and opposed in all of the Fe–Mn pairs at 2.77 Å and in all of the Fe–Fe pairs at 3.87 Å. The real crystal's pattern can be another.", "It isn't an altermagnet, since a translation takes one spin's atoms to the other's, which makes the two spins' bands the same at every k-point. None of the orders that were searched is one.", "The remaining notes are on the crystal's structure and ground state.", "The crystal's structure is within 0.1 Å of space group I4/mmm.", "The crystal's relaxation began in space group Fm-3m with 4 atoms in the primitive cell, and didn't keep that symmetry."]}}